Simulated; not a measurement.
{"material": "Bi on CdSe(10-10)", "family": "semiconductors under one contact", "design": {"semiconductor": "CdSe", "face": "(10-10)", "contact": "Bi"}, "name": "Bi on CdSe(10-10)", "semiconductor": "CdSe", "semiconductor_face": "(10-10)", "contact": "Bi", "contact_structure": "arsenic type", "contact_space_group": "R-3m", "spin": "none, so any magnetic order is left out", "terminating_element": null, "segregated_element": null, "method": "Periodic cells of alternating semiconductor and contact, each with two interfaces and its own orientation of the contact, which takes the strain. The learned potential PET-MAD chose each cell's endings and arrangement. Our DFT code then relaxed all but the semiconductor's middle in r²SCAN (PAW, 480 eV). A barrier joins r²SCAN's Fermi level to the bulk's HSE06 band edges through the electrostatic potential in that middle, with spin–orbit coupling in the valence edge. It and the interface energy are means of the cell's two interfaces. The interface energy is against the bulk semiconductor and the strained contact, whose strain energy is the learned potential's, at the chemical potentials given, which are in the middle of any range that is left free, and against the pure element for any added atoms. That with no reservoir has each cell at the potentials that favour it least, of those that the two crystals allow. A relaxation has settled once its forces are under 0.12 eV/Å and the next step promises under 0.03 eV, or once they are under 0.35 eV/Å and two steps have gained under 0.03 eV.", "check_against_measurements": {"summary": "The calculated electron barriers were compared with 84 published values, for cleanly laid metals and a few silicides on 16 semiconductors, and their difference between two semiconductors under one contact was 0.42 eV off (root mean square), or 0.38 eV without two partly finished cases. Diamond, SiC, GaN and ZnO were then set aside, as their barriers had been 0.6 to 1.2 eV off in separate checks of changing the contact, and on the other eleven it was 0.30 eV off, against 0.58 eV for predicting none, with barriers that were 0.16 eV too low on average, and nearly 0.4 eV on ZnS, ZnTe and CdTe. The difference between two contacts on one III–V crystal was worse than predicting none, and so was that between two nitrides or other such compounds on Si or Ge. On Ge, counting a later comparison, six of the seven contacts that were calculated under 0.35 eV measure 0.49 to 0.60. The ordered alloys, InAs, GaSb, AlSb, AlP, BP, BAs, BeTe, CdSe, the polar faces of CdS, compound contacts on any of these but Si and Ge, hole barriers, interface energies and the effect of changing the face are unchecked.", "properties": {"electron barrier": {"bar": "missed, with an error in a change of 0.42 eV, against a bar of 0.40 and 1.50 for predicting no change, once two partly finished cases are counted", "least_change_taken_as_resolved": "0.45 eV"}}, "failed": {"a barrier's change between two contacts on one III–V crystal": "an error in a change of 0.22 eV, against a bar of 0.40 and 0.17 for predicting no change", "a barrier's change between two nitrides or other such compounds on Si or Ge": "an error in a change of 0.36 eV, against a bar of 0.40 and 0.26 for predicting no change"}}, "notes": ["with one cell, the barrier is that of the arrangement found, and another search could give a different one", "every interface is clean and at 0 K; the search lets the outer 3 to 4 Å of each crystal mix, which for a reactive metal can take up most or all of the contact, as that may be only 11 Å thick", "the search is short and can miss the lowest arrangement, and the barriers have no image lowering or band bending", "the k-mesh is shifted to leave out the zone's centre, so states at a band's very edge aren't sampled; a negative barrier means that the Fermi level lies in the band, and its size is rough", "VASP supplied the band edges' small steps from the k-mesh to the true extrema, and the spin–orbit shift"], "electron_barrier_eV": 0.2, "hole_barrier_eV": 1.22, "hse06_band_gap_eV": 1.41, "interface_energy_J_per_m2": 0.55, "interface_energy_with_no_reservoir_J_per_m2": 0.55, "values_are": "means over the cells", "cells_without_a_result": 0, "barrier_standard_error_eV": 0.14, "barrier_standard_error_is": "from the 0.14 eV by which such a contact's cells usually scatter", "chemical_potentials_against_the_elements_eV": {"Cd": -0.76, "Se": -0.76, "Bi": 0.0}, "cells": [{"contact_face": "(10-11)", "contact_strains_percent": [4.3, 0.1], "area_angstrom2": 61.6, "formula": "Bi24Cd28Se28", "electron_barrier_eV": 0.2, "hole_barrier_eV": 1.22, "interface_energy_J_per_m2": 0.55, "k_mesh": [4, 4, 1], "largest_force_eV_per_angstrom": 0.049, "relaxation_settled": true, "thickest_mixed_layer_angstrom": 0.0, "contact_atoms": 24, "contact_atoms_over_3.6_angstrom_from_the_semiconductors": 18, "structure_from_the_learned_potential": {"lattice_angstrom": [[4.346, 7.089, 0.0], [-4.346, 7.089, 0.0], [0.113, 0.969, 41.576]], "species": ["Bi", "Bi", "Bi", "Bi", "Bi", "Bi", "Se", "Cd", "Se", "Cd", "Cd", "Se", "Se", "Cd", "Se", "Se", "Cd", "Cd", "Cd", "Se", "Cd", "Se", "Cd", "Se", "Cd", "Se", "Cd", "Se", "Cd", "Se", "Cd", "Se", "Cd", "Se", "Cd", "Se", "Cd", "Se", "Cd", "Se", "Cd", "Se", "Cd", "Se", "Cd", "Se", "Cd", "Se", "Cd", "Se", "Cd", "Cd", "Se", "Se", "Cd", "Se", "Se", "Cd", "Cd", "Se", "Cd", "Se", "Bi", "Bi", "Bi", "Bi", "Bi", "Bi", "Bi", "Bi", "Bi", "Bi", "Bi", "Bi", "Bi", "Bi", "Bi", "Bi", "Bi", "Bi"], "cartesian_positions_angstrom": [[-2.167, 8.972, -16.005], [2.155, 6.861, -16.047], [-1.932, 4.321, -15.942], [-0.486, 11.441, -14.757], [-0.566, 6.787, -14.59], [-0.47, 1.806, -14.43], [0.074, 4.217, -12.013], [-0.033, 0.088, -11.968], [0.032, 11.56, -11.951], [-0.042, 6.8, -11.607], [-2.091, 3.539, -10.685], [2.114, 7.952, -10.655], [-2.196, 7.952, -10.645], [-2.144, 10.638, -10.634], [-2.184, 4.413, -8.178], [2.192, 4.421, -8.14], [2.176, 7.083, -8.125], [-2.203, 7.077, -8.12], [-0.003, 3.566, -6.896], [-0.013, 0.898, -6.895], [0.011, 10.616, -6.878], [-0.012, 7.956, -6.908], [0.0, 14.177, -4.391], [0.0, 11.513, -4.391], [0.0, 7.088, -4.391], [0.0, 4.424, -4.391], [-2.173, 10.633, -3.136], [-2.173, 7.968, -3.136], [2.173, 10.633, -3.136], [2.173, 7.968, -3.136], [-2.173, 7.088, -0.627], [-2.173, 4.424, -0.627], [2.173, 7.088, -0.627], [2.173, 4.424, -0.627], [0.0, 10.633, 0.627], [0.0, 7.968, 0.627], [0.0, 3.544, 0.627], [0.0, 0.879, 0.627], [0.0, 7.088, 3.136], [0.0, 4.424, 3.136], [0.0, 14.177, 3.136], [0.0, 11.513, 3.136], [2.173, 10.633, 4.391], [2.173, 7.968, 4.391], [-2.173, 10.633, 4.391], [-2.173, 7.968, 4.391], [2.163, 7.074, 6.875], [2.185, 4.413, 6.905], [-2.168, 7.11, 6.897], [-2.164, 4.441, 6.899], [0.027, 10.617, 8.119], [-0.0, 3.544, 8.124], [-0.02, 0.882, 8.136], [0.012, 7.955, 8.182], [4.286, 7.096, 10.625], [-0.021, 11.495, 10.646], [0.087, 4.394, 10.659], [-0.052, 7.07, 10.689], [-2.131, 10.264, 11.621], [2.138, 8.091, 11.945], [-2.152, 3.706, 11.937], [-2.251, 7.679, 12.004], [-1.658, 5.094, 14.539], [-1.653, 10.085, 14.611], [2.628, 7.503, 14.675], [-0.218, 7.673, 15.944], [-0.11, 2.838, 15.969], [0.089, 12.123, 16.155], [1.007, 9.961, 18.25], [-3.078, 7.539, 18.228], [1.154, 5.203, 18.164], [-1.721, 9.985, 19.7], [2.884, 7.4, 19.69], [-1.54, 5.206, 19.685], [-0.581, 12.422, 21.947], [-0.361, 2.846, 21.894], [-0.424, 7.56, 21.881], [1.013, 5.239, 23.402], [1.259, 9.886, 23.311], [-3.115, 7.558, 23.42]]}, "structure_relaxed_in_r2scan": {"lattice_angstrom": [[4.346, 7.089, 0.0], [-4.346, 7.089, 0.0], [-0.009, 0.901, 41.505]], "species": ["Bi", "Bi", "Bi", "Bi", "Bi", "Bi", "Se", "Cd", "Se", "Cd", "Cd", "Se", "Se", "Cd", "Se", "Se", "Cd", "Cd", "Cd", "Se", "Cd", "Se", "Cd", "Se", "Cd", "Se", "Cd", "Se", "Cd", "Se", "Cd", "Se", "Cd", "Se", "Cd", "Se", "Cd", "Se", "Cd", "Se", "Cd", "Se", "Cd", "Se", "Cd", "Se", "Cd", "Se", "Cd", "Se", "Cd", "Cd", "Se", "Se", "Cd", "Se", "Se", "Cd", "Cd", "Se", "Cd", "Se", "Bi", "Bi", "Bi", "Bi", "Bi", "Bi", "Bi", "Bi", "Bi", "Bi", "Bi", "Bi", "Bi", "Bi", "Bi", "Bi", "Bi", "Bi"], "cartesian_positions_angstrom": [[-2.249, 8.926, -16.058], [2.174, 6.797, -16.033], [-2.185, 4.402, -15.952], [-0.611, 11.403, -14.623], [-0.536, 6.796, -14.618], [-0.459, 1.785, -14.403], [0.083, 4.215, -12.011], [0.024, 0.129, -12.018], [0.054, 11.608, -11.874], [-0.016, 6.82, -11.652], [-2.064, 3.519, -10.674], [2.145, 7.941, -10.658], [-2.156, 7.967, -10.629], [-2.134, 10.645, -10.628], [-2.179, 4.41, -8.166], [2.191, 4.424, -8.126], [2.176, 7.086, -8.145], [-2.195, 7.073, -8.134], [-0.001, 3.553, -6.901], [-0.008, 0.89, -6.892], [0.012, 10.609, -6.886], [-0.007, 7.952, -6.899], [0.0, 14.177, -4.391], [0.0, 11.513, -4.391], [0.0, 7.088, -4.391], [0.0, 4.424, -4.391], [-2.173, 10.633, -3.136], [-2.173, 7.968, -3.136], [2.173, 10.633, -3.136], [2.173, 7.968, -3.136], [-2.173, 7.088, -0.627], [-2.173, 4.424, -0.627], [2.173, 7.088, -0.627], [2.173, 4.424, -0.627], [0.0, 10.633, 0.627], [0.0, 7.968, 0.627], [0.0, 3.544, 0.627], [0.0, 0.879, 0.627], [0.0, 7.088, 3.136], [0.0, 4.424, 3.136], [0.0, 14.177, 3.136], [0.0, 11.513, 3.136], [2.173, 10.633, 4.391], [2.173, 7.968, 4.391], [-2.173, 10.633, 4.391], [-2.173, 7.968, 4.391], [2.16, 7.068, 6.887], [2.19, 4.41, 6.898], [-2.167, 7.098, 6.903], [-2.162, 4.433, 6.9], [0.024, 10.623, 8.152], [0.008, 3.545, 8.144], [-0.017, 0.883, 8.124], [0.009, 7.958, 8.174], [4.307, 7.106, 10.626], [-0.042, 11.51, 10.653], [0.086, 4.402, 10.658], [-0.089, 7.072, 10.688], [-2.151, 10.313, 11.731], [2.13, 8.12, 11.879], [-2.168, 3.739, 11.958], [-2.252, 7.69, 12.029], [-1.592, 5.081, 14.527], [-1.632, 10.111, 14.66], [2.738, 7.456, 14.535], [0.02, 7.654, 15.958], [-0.03, 2.8, 15.993], [0.193, 12.146, 16.146], [1.03, 9.907, 18.176], [-3.227, 7.493, 18.24], [1.05, 5.252, 18.082], [-1.621, 9.962, 19.644], [2.856, 7.439, 19.73], [-1.489, 5.191, 19.739], [-0.651, 12.281, 21.787], [-0.578, 2.846, 21.843], [-0.522, 7.618, 21.835], [1.078, 5.189, 23.292], [1.184, 9.944, 23.376], [-3.134, 7.461, 23.393]]}}], "notes_on_the_results": {"notes": ["the calculated gap is 0.2 to 0.4 eV narrower than the measured one"]}, "run_times": ["structure search with the learned potential PET-MAD (80 atoms): 585 s on 16 vCPUs (AMD EPYC).", "r²SCAN relaxation in our DFT code (80 atoms): 122 s on 16 vCPUs (AMD EPYC).", "r²SCAN single point in our DFT code (80 atoms): 759 s on 16 vCPUs (Intel Xeon)."]}